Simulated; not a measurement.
{"title": "InCH₃(g) → InCH₃*, on GaAs(111)A-2×2", "sort": "adsorption of a growth species", "process": "epitaxy on GaAs from the vapour, or its doping, pretreatment or contamination", "equation": "InCH₃(g) → InCH₃*", "surface": "GaAs(111)A-2×2: one Ga vacancy in each 2×2 unit. It is clean. In the equation, * marks a group on the surface.", "molecules": ["monomethylindium"], "series": [{"series": "adsorption of a growth species, as the reaction changes (crystal: GaAs; face: (111)A-2×2; cover: none)", "what_changes": "the reaction", "here": "InCH₃(g) → InCH₃*"}, {"series": "adsorption of a growth species, as the face changes (reaction: InCH₃(g) → InCH₃*; crystal: GaAs; cover: none)", "what_changes": "the face", "here": "(111)A-2×2"}, {"series": "adsorption of a growth species, as the crystal changes (reaction: InCH₃(g) → InCH₃*; face: (111)A-2×2; cover: none)", "what_changes": "the crystal", "here": "GaAs"}], "method": {"slab": "The slab has 8 atomic layers, and was built at the bulk's r²SCAN+rVV10 lattice constants. Its lowest two layers are held, as is the underside's ending of H on three dangling bonds in four. The top's reconstruction and cover were chosen, and weren't tested against others. For this record DFT relaxed all but the 33 held atoms of the slab's 102 (Ga₄₅As₄₈H₉), in a periodic cell of 13.83 by 13.83 Å at 60° (1.66 nm²) that is 30 Å high.", "dft": "Plane-wave PAW DFT in our DFT code, with a cutoff of 510 eV (around which the plane waves fade out), a 2×2 mesh of k-points shifted from Γ by 0.5 and 0.5 of a step, Gaussian smearing of 0.02 eV and a dipole correction. Each gas is one molecule in a box, at the same cutoff. Structures were converged on r²SCAN+rVV10's own forces, to 0.03 eV/Å unless a doubt says otherwise, by our optimiser, in which a learned potential only chooses the next point. Each energy is then a single point with a search for lower electronic states, magnetic ones included. The values in HSE06-D3(BJ), rev-vdW-DF2, RPBE and ωB97M-V are such single points on r²SCAN+rVV10's structures, and not those methods' own minima or saddles. RPBE has no dispersion term, so can put a state that dispersion binds, as it does a large adsorbed molecule, far too high.", "search": "Where a state's sites or forms were searched, that was done with the potential PET-MAD (PET-MAD-S 1.6, learned from r²SCAN without spin), with D3(BJ) added. DFT relaxed the lowest few, and its lowest is given, passing over any that were seen to have split or swapped atoms. A lower form may exist. The potential also began with the molecule inside the surface's bonds, and from the forms that like molecules took on like faces."}, "known_errors": ["This sort of step hasn't been checked against measurements. Where 17 of our saddles' energies from the gas were set against experiments, mostly for small molecules on silicon and metals, r²SCAN+rVV10 was off by 0.38 eV on average (70% of their mean size), and too low in 16. On the same structures the error was 0.30 eV (55%) in rev-vdW-DF2, 0.28 eV (51%) in RPBE.", "On our structures, mostly of non-metals, VASP's single points repeated 133 of r²SCAN+rVV10's barriers to 0.008 eV on average (1% of their mean size), and 159 reaction energies to 0.012 eV (1%). A finer k-mesh moved such values by under 0.01 eV on average (under 1%), and by 0.17 eV at most.", "Energies are electronic ones, extrapolated to no smearing, with no zero-point, thermal or entropy terms and no spin–orbit coupling. They hold for this slab and coverage, and the slab's size wasn't varied for this case."], "values": [{"quantity": "adsorption energy", "definition": "The energy with the molecule in the lowest place that was found, less that of the surface and the molecule apart, so it's negative where it binds. No path from the gas was calculated. Forms in which its metal takes a lattice atom's site, or its ligand passes to the surface, can lie lower, and were passed over.", "eV": {"r²SCAN+rVV10": -1.15, "HSE06-D3(BJ)": -1.26, "rev-vdW-DF2": -0.81, "RPBE": -0.19}, "agreement": "The slab's 3 methods with dispersion agree on the sign, and span 0.45 eV, or 39% of r²SCAN+rVV10's value. RPBE, without dispersion, has the same sign as r²SCAN+rVV10."}], "states": {"about": "All of these are r²SCAN+rVV10's, unless a key names another method. An atom's number is its place in the cell, and a bonded neighbour is any atom within about 1.3 times the sum of the covalent radii, which at a saddle can be a mere contact. A slab's gap and edges are those of the whole thin slab at its k-points, surface states and underside included, so they aren't the material's own. Those points omit Γ, so they can overstate even the slab's gap, and serve only to compare states. Where a molecule has no bound empty level, its LUMO is a state of its box. The dipole is the whole cell's, and is positive where its positive end is on top.", "each": [{"state": "the surface", "formula": "Ga₄₅As₄₈H₉", "forms_relaxed_by_dft": 1, "gap_eV": {"r²SCAN+rVV10": 1.33, "HSE06-D3(BJ)": 1.68}, "band_edges_from_the_vacuum_eV": {"r²SCAN+rVV10": {"highest_filled": -4.57, "lowest_empty": -3.23}, "HSE06-D3(BJ)": {"highest_filled": -4.68, "lowest_empty": -2.99}}, "dipole_e_Å": 0.04}, {"state": "InCH₃ in the gas", "formula": "InCH₃", "bonded_neighbours_Å": {"In1": "C2 2.23", "C2": "H4 1.09, H5 1.09, H3 1.09, In1 2.23"}, "bader_charges_e": {"In1": 0.51, "C2": -0.44}, "homo_lumo_gap_eV": {"r²SCAN+rVV10": 2.76, "HSE06-D3(BJ)": 3.22}}, {"state": "InCH₃ on the surface", "formula": "Ga₄₅InAs₄₈CH₁₂", "forms_relaxed_by_dft": 6, "bonded_neighbours_Å": {"In103": "C104 2.16, As11 2.59, As21 2.66, As13 2.68", "C104": "H107 1.09, H105 1.09, H106 1.09, In103 2.16"}, "bader_charges_e": {"In103": 0.99, "C104": -0.36}, "gap_eV": {"r²SCAN+rVV10": 0.93, "HSE06-D3(BJ)": 1.24}, "band_edges_from_the_vacuum_eV": {"r²SCAN+rVV10": {"highest_filled": -4.24, "lowest_empty": -3.31}, "HSE06-D3(BJ)": {"highest_filled": -4.33, "lowest_empty": -3.09}}, "dipole_e_Å": -0.04, "positions_Å": "As11 6.73 0.20 17.36; As13 10.34 2.04 17.33; As21 10.34 -1.97 17.28; In103 9.05 0.01 18.50; C104 9.37 -0.04 20.63; H105 8.94 -0.96 21.05; H106 10.43 -0.01 20.84; H107 8.88 0.82 21.09"}]}, "run_times": ["relaxations with the learned potential PET-MAD and D3(BJ), 2 runs (107 atoms): 143 to 161 s each on 8 vCPUs (AMD EPYC, Intel Xeon).", "r²SCAN+rVV10 relaxation in our DFT code, with the learned potential PET-MAD choosing the steps, 7 runs (102 to 107 atoms): 140 to 518 s each on 16 vCPUs (AMD EPYC, Intel Xeon).", "r²SCAN+rVV10 single point in our DFT code, with a search for lower electronic states, 7 runs (102 to 107 atoms): 278 to 1,554 s each on 16 vCPUs (AMD EPYC, Intel Xeon).", "rev-vdW-DF2 single point in our DFT code, with a search for lower electronic states, 2 runs (102 to 107 atoms): 209 to 290 s each on 16 vCPUs (AMD EPYC).", "RPBE single point in our DFT code, with a search for lower electronic states, 2 runs (102 to 107 atoms): 321 to 410 s each on 16 vCPUs (AMD EPYC 9755, Intel Xeon).", "HSE06-D3(BJ) single point in our DFT code, with a search for lower electronic states (102 atoms): 2,781 s on 32 vCPUs (Intel Xeon).", "ωB97M-V single point in our DFT code, with a search for lower electronic states (102 atoms): 5,842 s on 32 vCPUs (Intel Xeon).", "r²SCAN+rVV10 relaxation of a molecule in our DFT code, with the learned potential PET-MAD choosing the steps (5 atoms): 15 s on 8 vCPUs (AMD EPYC).", "r²SCAN+rVV10 single point of a molecule in our DFT code, with a search for lower electronic states (5 atoms): 22 s on 8 vCPUs (AMD EPYC).", "rev-vdW-DF2 single point of a molecule in our DFT code, with a search for lower electronic states (5 atoms): 11 s on 8 vCPUs (AMD EPYC).", "RPBE single point of a molecule in our DFT code, with a search for lower electronic states (5 atoms): 6 s on 8 vCPUs (AMD EPYC).", "HSE06-D3(BJ) single point of a molecule in our DFT code, with a search for lower electronic states (5 atoms): 13 s on 8 vCPUs (AMD EPYC).", "ωB97M-V single point of a molecule in our DFT code, with a search for lower electronic states (5 atoms): 35 s on 8 vCPUs (AMD EPYC).", "HSE06-D3(BJ) single point in our DFT code, with a search for lower electronic states (107 atoms): 45 s on one H100."]}